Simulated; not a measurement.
{"formula": "SrCa2LaAu4", "space_group": "R-3m", "property": "surface energy and work function", "of": {"face": "(1 0 -1 1)", "terminations": ["Sr, with Au at 0.57 Å beneath it as cut", "Au, with Ca at 0.55 Å, Au at 1.12 Å and La at 1.66 Å beneath it as cut"]}, "method": {"name": "r²SCAN on a slab", "program": "dft", "known_error": "In our r²SCAN tests, work functions were 0.2 eV too low on average and up to 0.7 (37 faces of 16 crystals), and five elements' mean surface energies within 21% of measurement; compounds' are untested."}, "notes": ["The surface stress is rough: in our test on one face of a metal, it went from 0.8 to 1.9 N/m with the mesh and the thickness.", "The cut breaks 13.2 Ca–Au (3.17 to 3.25 Å), 8.8 Sr–Au (3.24 to 3.31 Å), 6.6 Sr–Ca (3.68 Å), 4.4 Au–Au (3.60 Å), 4.4 Ca–La (3.73 Å) and 4.4 La–Au (3.18 Å) bonds per nm², for the two new faces together.", "The slab's two sides differ, so its energy and stress are their means, and any pair of numbers is in the order of the terminations.", "The slab is bare and stoichiometric. A learned potential (PET-OMat) chose its cut and starting positions, from which r²SCAN relaxed it, with its middle held. A reconstruction may have been missed, and no other thickness was tried.", "The values leave out spin–orbit coupling."], "values": {"mean_surface_energy_J_per_m2": 0.81, "work_function_eV": [2.63, 3.35], "mean_tensile_surface_stress_averaged_over_directions_N_per_m": 0.4, "outer_atoms_move_out_from_slab_middle_A": [{"Sr": 0.08}, {"Au": -0.28}]}, "structure": {"cell": {"a": 5.237, "c": 25.698}, "sites": [["Sr", "3a", 0, 0, 0], ["Ca", "6c", 0, 0, 0.2515], ["La", "3b", 0, 0, 0.5], ["Au", "6c", 0, 0, 0.1287], ["Au", "6c", 0, 0, 0.3787]], "relaxed_in": "r²SCAN", "starting_structure": "a calculated one from the Alexandria database", "slab": {"atoms": 24, "thickness_A": 13.4, "surface_cell": {"a": 5.24, "b": 9.08, "gamma": 106.8}}}, "ground_state": {"method": "r²SCAN", "program": "dft", "energy_above_hull_meV_per_atom": 38, "magnetic_order": "none"}, "notes_on_the_results": {"notes": ["Another cut of this face gives 0.8 J/m²."]}, "run_times": {"this_property": ["The learned potential PET-OMat, first guess at the structure, which DFT may not use (8 atoms): 7 s on 4 vCPUs (Intel Xeon).", "The learned potential PET-OMat, screening and relaxations of candidate slabs, 3 runs (at most 112 atoms): from 33 s (1 face) to 3.3 min (15 faces) on 16 vCPUs, summing to 4.8 min.", "r²SCAN relaxation in a fixed cell, 7 runs (cell with vacuum): from 35 s (16 atoms, 49 k-points, 4 steps) to 1.8 min (48 atoms, 21 k-points, 6 steps) on 16 vCPUs, summing to 7.4 min.", "r²SCAN single point, 12 runs: from 18 s (8 atoms, 968 k-points) to 2.5 min (16 atoms, 660 k-points) on 16 vCPUs, summing to 13 min.", "Together these used 6.6 vCPU-hours.", "These runs were for 7 cuts of its faces together."]}}